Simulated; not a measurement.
{"property": "migration barrier of a dopant or an impurity", "host": "HfZrO4", "host_structure": "ordered ferroelectric", "guest": "Pt", "defect": "interstitial Pt", "charge": 0, "unpaired_electrons": 0, "choice_of_charge": "A rough first look in r²SCAN tried the charges +2, +1 and 0. This one was taken as the lowest of those over part of the gap. It needn't be the stable one at a given Fermi level.", "definition": "The highest point of the lowest path that was found on which the guest can travel without end in at least one direction, counted from the defect's lowest form (a form is a relaxed local minimum), at a fixed charge and spin. As for diffusion in equilibrium, the path needn't pass through that form, though a guest that starts there has to get out of it first. The guest may take a host atom's site while that atom stays beside it (within 3.3 Å for the lowest form, unless the path has a lower one, and about 4.7 Å on the way, or 0.3 Å more in the larger cell). It leaves out the energy to form the defect, and any trapping at others.", "method": "Plane-wave PAW DFT in our DFT code, on the host's r²SCAN lattice, with the supercell fixed and all atoms free. Forms were relaxed from many starts and joined by climbing-image elastic bands, in r²SCAN at 420 eV, in 96 sites with one mean-value k-point. The search then went on from its low forms and hops in 240 sites with the Γ point. In all it took 265 relaxations and 213 bands in r²SCAN. r²SCAN's barrier is from single points on the deciding structures, at 520 eV with one mean-value k-point. HSE06's adds to each of those the change from r²SCAN to HSE06 in the 96-site cell, where both relaxed the forms and the bands. HSE06 had no search of its own. The barrier has no spin polarisation. Single points at 420 eV, with the searches' k-points, then tested the lowest form and the highest saddle against r²SCAN's triplet and, if that lay under 2.5 eV above, against a start with opposite spins. Warnings about magnetism can come from those. There is no zero-point, thermal, spin–orbit or added dispersion term.", "known_errors": "Against measured barriers of interstitials, r²SCAN missed 13 in covalent semiconductors, mostly silicon, by 0.11 eV on average (at worst 0.75 too low); 5 of H, Li and He in TiO₂, SnO₂ and In₂O₃ by 0.42 eV on average (at worst 1.15 too low); and 10 loosely measured ones, most in nitrides, by 0.43 eV on average (at worst 1.15 too low). HSE06 did about as well. None was of a halogen or in HfO₂, ZrO₂ or Al₂O₃, and a measured barrier can include trapping or be along a harder direction. The search can miss a lower form or path. A second one, with other random starts and twice the effort, moved 3 of 97 barriers by over 0.1 eV. VASP, on the same structures, came within 0.02 eV of 18 r²SCAN barriers of closed-shell defects in hosts with a gap, on average, and 0.11 at worst.", "migration_barrier_eV": {"r2SCAN": 0.89, "HSE06": 0.84}, "r2SCAN_barrier_is_for_travel": "along [1 0 0]", "directions": {"about": "These are r²SCAN's as relaxed, and those by extent count from form A. Directions and planes are in the conventional cell, and stand for their equivalents, which together may span more dimensions than one path does. All but the lowest had a lighter search, and so are upper bounds.", "r2SCAN_barriers_by_extent_of_travel_eV": {"along [1 0 0]": 0.89, "within the (0 1 0) plane": 1.05, "in all three dimensions": 1.95}}, "path": {"about": "Structures and energies here are r²SCAN's as relaxed, before the final single points, and energies count from form A. A letter stands for all of a form's copies by symmetry, and a hop may be taken either way. Up to five of the lowest forms are listed, with those on the path. Other atoms than those named may lie well off their sites.", "forms": {"A": {"r2SCAN_energy_eV": 0.0, "is": "Pt between the sites. Nearest to the guest are 2 O at 1.94 to 2.08 Å and 1 O at 2.38 Å."}, "B": {"r2SCAN_energy_eV": 0.0, "is": "Pt between the sites. Nearest to the guest are 2 O at 2.02 to 2.07 Å, 2 O at 2.39 to 2.40 Å, 1 Zr at 2.44 Å and 1 Hf at 2.51 Å."}, "C": {"r2SCAN_energy_eV": 0.01, "is": "Pt between the sites. Nearest to the guest are 2 O at 1.97 to 2.01 Å and 1 O at 2.43 Å."}, "D": {"r2SCAN_energy_eV": 0.05, "is": "Pt between the sites. Nearest to the guest are 2 O at 1.97 to 2.02 Å and 1 O at 2.43 Å."}, "E": {"r2SCAN_energy_eV": 0.05, "is": "Pt between the sites. Nearest to the guest are 2 O at 1.94 to 2.08 Å and 1 O at 2.36 Å."}, "F": {"r2SCAN_energy_eV": 0.37, "is": "Pt between the sites. Nearest to the guest are 2 O at 1.99 to 2.01 Å, 1 O at 2.32 Å, 1 Hf at 2.40 Å and 1 Zr at 2.49 Å."}, "G": {"r2SCAN_energy_eV": 0.47, "is": "Pt between the sites. Nearest to the guest are 2 O at 1.99 to 2.02 Å, 1 O at 2.31 Å and 1 Zr at 2.39 Å."}}, "hops": [{"hop": 1, "between": ["A", "D"], "largest_moves": "Pt by 1.3 Å", "r2SCAN_energies_along_it_eV": [0.0, 0.47, 0.85, 0.4, 0.22, 0.13, 0.05]}, {"hop": 2, "between": ["D", "F"], "largest_moves": "Pt by 1.4 Å", "r2SCAN_energies_along_it_eV": [0.05, 0.13, 0.17, 0.32, 0.89, 0.55, 0.37], "is_the_highest": true}, {"hop": 3, "between": ["F", "B"], "largest_moves": "Pt by 1.6 Å", "r2SCAN_energies_along_it_eV": [0.37, 0.38, 0.41, 0.68, 0.41, 0.09, 0.0]}, {"hop": 4, "between": ["B", "C"], "largest_moves": "Pt by 0.6 Å and O by 0.6 Å", "r2SCAN_energies_along_it_eV": [0.0, 0.09, 0.25, 0.08, 0.01]}, {"hop": 5, "between": ["C", "G"], "largest_moves": "Pt by 1.4 Å", "r2SCAN_energies_along_it_eV": [0.01, 0.12, 0.22, 0.87, 0.59, 0.47]}, {"hop": 6, "between": ["D", "G"], "largest_moves": "Pt by 1.8 Å", "r2SCAN_energies_along_it_eV": [0.05, 0.25, 0.27, 0.7, 0.51, 0.5, 0.47]}], "a_sequence_of_hops_that_repeats": [1, 2, 3, 4, 5, 6, 1], "at_the_highest_saddle": "Nearest to the guest are 4 O at 2.09 to 2.27 Å, 1 Hf at 2.49 Å and 1 Zr at 2.57 Å."}, "r2SCAN_as_relaxed_by_sites_in_the_supercell_eV": {"96": 0.87, "240": 0.89, "96, for the larger cell's form and saddle": 0.83}, "structures": {"about": "The cells are the host's r²SCAN ones. The atoms are those within 4.5 Å of the guest, in Å from it, as r²SCAN relaxed them. The saddle needn't lie beside the lowest form.", "space_group": "Pc (7)", "conventional_cell_ang": [[5.079, 0.0, 0.0], [0.0, 5.051, 0.0], [-0.016, 0.0, 5.266]], "supercell_ang": [[10.173, -10.103, -5.266], [-10.173, -10.103, 5.266], [-5.046, -10.103, -10.531]], "lowest_form": ["Pt 0.00 0.00 0.00", "O -1.32 -1.41 0.22", "O 1.35 1.53 -0.39", "O -1.40 1.90 -0.32", "Hf 0.54 -0.17 -2.39", "O -1.22 1.10 2.14", "Zr -2.63 0.23 0.68", "O 2.30 -0.74 -1.31", "Zr 2.69 0.14 0.64", "Hf 0.17 -2.60 1.00", "Hf 0.06 2.58 1.05", "O 1.35 1.19 2.27", "O 2.06 -1.63 1.47", "O -0.66 -1.70 -2.58", "O -0.53 -1.55 2.76", "O -1.04 1.11 -3.22", "O -3.31 -0.80 -1.13", "Hf 0.08 0.18 3.64", "O 1.40 -3.49 -0.45", "O 1.55 1.31 -3.23", "O -1.16 -3.69 -0.68", "Zr -2.45 -2.48 -1.87", "Zr -2.40 2.51 -1.96", "O -3.39 -1.41 1.66", "O -3.85 1.55 -0.42", "Zr 2.72 2.60 -2.00", "O 3.93 1.56 -0.60", "Zr 2.75 -2.59 -1.99", "O 1.93 3.53 1.50", "O 1.74 -1.36 -3.69", "O -0.51 4.33 0.14", "O -0.58 3.54 -2.55"], "highest_saddle": ["Pt 0.00 0.00 0.00", "O -1.25 -1.67 -0.01", "O -0.50 1.24 -1.65", "O 1.71 -1.10 0.79", "O -0.16 1.83 1.33", "Hf 0.55 0.06 2.43", "Zr -2.35 -0.07 -1.03", "Hf 0.49 -2.59 -0.62", "Hf 0.42 2.76 -0.56", "O -0.96 -1.24 -2.38", "O 2.31 1.74 -0.04", "O 1.67 -1.49 -2.00", "Zr 2.90 -0.06 -0.87", "Hf 0.39 -0.03 -3.27", "O -2.89 1.65 -0.02", "O -0.84 -1.39 3.10", "O 2.17 0.95 -2.64", "Zr -2.12 -2.45 1.73", "O -0.24 -3.46 1.22", "O 2.34 0.97 2.68", "O -3.48 -1.05 0.69", "Zr -2.16 2.64 1.75", "O -2.86 0.93 2.59", "O -0.37 1.02 3.93", "O 1.70 -1.38 3.46", "O 2.29 -3.46 0.00", "O -0.88 4.05 0.49", "O -3.01 0.95 -2.73", "Zr 2.97 -2.45 1.80", "O -3.51 -1.51 -2.00", "Zr 2.94 2.70 1.73", "O 4.21 -1.04 0.50", "O -0.87 3.72 -2.17", "O -0.39 -4.12 -1.50", "O 1.67 3.66 -1.94", "O 1.66 4.09 0.67", "O -0.37 1.61 -4.16"]}, "warnings_in_any_run_including_those_set_aside": {"cutoff_below_recommended": "The cutoff of 420 eV is below the recommended 500 eV.", "changed_orbitals": "An atom's p, d or f electrons moved to other orbitals or atoms between two SCF runs.", "neb_electronic_states": "The barrier may be based on energies from two different electronic states.", "neb_end_point": "The first end point is at least 0.329 eV higher than another geometry on the same side of the energy maximum, so the barrier from this end point is underestimated.", "lost_moment": "An atom or the cell lost its initial magnetic moment."}, "run_times": ["a first look at one charge, with several r²SCAN relaxations side by side, in our DFT code (97 atoms): 555 s on 16 vCPUs (AMD EPYC).", "a stretch of the search, which is many r²SCAN relaxations and elastic bands, in our DFT code, 9 runs (97 to 241 atoms): 2,505 to 7,282 s each on 16 vCPUs (AMD EPYC).", "r²SCAN single point, in our DFT code, 2 runs (97 atoms): 25 to 34 s each on 16 vCPUs (AMD EPYC).", "r²SCAN single point, at the higher cutoff and on the finer mesh, in our DFT code, 9 runs (241 atoms): 100 to 133 s each on 16 vCPUs (AMD EPYC).", "relaxations in r²SCAN and then in HSE06, in our DFT code, 3 runs (97 atoms): 146 to 189 s each on 16 vCPUs (AMD EPYC).", "elastic bands in r²SCAN and then in HSE06, with their ends' relaxations, in our DFT code, 6 runs (97 atoms): 709 to 1,065 s each on 16 vCPUs (AMD EPYC).", "HSE06 single point, in our DFT code (97 atoms): 80 s on 16 vCPUs (AMD EPYC).", "r²SCAN single points that test a closed shell against spin-polarised states, in our DFT code (241 atoms): 268 s on 16 vCPUs (AMD EPYC).", "r²SCAN and HSE06 single points that test a closed shell against spin-polarised states, in our DFT code, 2 runs (97 atoms): 282 to 290 s each on 16 vCPUs (AMD EPYC)."]}